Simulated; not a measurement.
{"formula": "MgCdO2", "space_group": "R-3m", "property": "electronic permittivity and Born charges", "method": {"name": "HSE06 perturbation theory, with the ions held, on the structure from r²SCAN", "program": "dft", "known_error": "In our tests of HSE06 on 19 crystals without moments, the electronic permittivity was typically 2% from the measured one, and at worst 35% too low."}, "notes": ["The indices and the reflectance, at normal incidence, hold well below the gap and above the vibrations, and the polarisability is by Clausius and Mossotti's relation. A single permittivity is a mean over directions, and the single index and the reflectance follow from the mean electronic permittivity. The principal indices are listed lowest first, and the birefringence is their spread.", "Tensors have x along a and y in the plane of a and b, and a Born tensor is that of the atom at its site's listed position, with a row for each direction of the field.", "The structure's stability wasn't tested in HSE06.", "The remaining notes are on the crystal's structure and ground state.", "The gap of an oxide of Zn, Cd, In or tetravalent Sn in r²SCAN is often half the real one."], "values": {"electronic_permittivity": 3.98, "refractive_index": 1.99, "principal_refractive_indices": [1.984, 1.984, 2.016], "birefringence": 0.032, "reflectance_below_the_gap": 0.11, "electronic_polarisability_Å3_per_formula_unit": 5.32, "electronic_permittivity_tensor": [[3.94, 0, 0], [0, 3.94, 0], [0, 0, 4.06]], "born_charges_e": [{"site": "Mg", "mean": 2.23, "tensor": [[2.11, 0, 0], [0, 2.11, 0], [0, 0, 2.45]]}, {"site": "Cd", "mean": 2.28, "tensor": [[2.37, 0, 0], [0, 2.37, 0], [0, 0, 2.09]]}, {"site": "O", "mean": -2.25, "tensor": [[-2.24, 0, 0], [0, -2.24, 0], [0, 0, -2.27]]}]}, "structure": {"cell": {"a": 3.139, "c": 15.717}, "sites": [["Mg", "3a", 0, 0, 0], ["Cd", "3b", 0, 0, 0.5], ["O", "6c", 0, 0, 0.2604]], "relaxed_in": "r²SCAN", "starting_structure": "a calculated one from the Open Quantum Materials Database"}, "ground_state": {"method": "r²SCAN", "program": "dft", "energy_above_hull_meV_per_atom": 59, "magnetic_order": "none"}, "run_times": {"this_property": ["HSE06 single point (4 atoms, 108 k-points): 5 s on 16 vCPUs (AMD EPYC).", "HSE06 DFPT permittivity and Born charges with their ground state (4 atoms, 108 k-points, 144-point k-mesh for the field's response in a reduced basis, 1,176-point k-mesh for the sum of the electric susceptibility, 48-point k-mesh for the exact exchange in that response): 2.9 min on 16 vCPUs (AMD EPYC).", "Together these used 47 vCPU-minutes."]}}